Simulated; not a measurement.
{"formula": "Hg(ClO4)2·6H2O", "space_group": "P-3m1", "property": "orbital make-up of the electronic states", "method": {"name": "r²SCAN+rVV10, with Löwdin's projections of the states", "program": "our DFT code", "known_error": "In our tests on 61 crystals, our DFT code and VASP agreed within 0.05 eV on a centre and 1 point on a share nine times in ten, but another choice of orbitals often changes a share by 10 to 60% of itself, and typically moves a centre by 0.1 eV, or by 0.3 for an early metal's d and 0.7 for a metal's p."}, "notes": ["Our DFT code projects the states on free atoms' orbitals, made orthogonal by Löwdin's method, and our own script averages over energy, so counts and shares are approximate.", "A shell's centre is the mean energy of the middle 80% of its filled states, over all its element's atoms, and its marks are the means around their 10% and 90% points. Its count includes its share of the bonds, so a formally empty shell has one too.", "What a shell has below the lowest energy that is counted, as in the 2s bands of N, O and F, is left out, so its count can be short.", "Energies are from the valence-band top, and states are counted down to −12 eV, or −17 for Hg 5d. A shell may have gaps between its marks, so its centre is a mean and needn't be a level. Weight in a distant band can pull a mark far out, and the centre too.", "The shares of the highest filled and the lowest empty state are means over any states that are degenerate with them. Those within 0.3 eV can differ, since a flatter band nearby can outweigh that state.", "These states are calculated without spin–orbit coupling, which would split Hg 5d.", "The remaining notes are on the crystal's structure and ground state.", "In a crystal of molecules, the gap in r²SCAN+rVV10 was typically 35 to 45% narrower than by G₀W₀ in our tests.", "With spin–orbit coupling a gap in r²SCAN+rVV10 is usually too narrow, so it needn't be nearer the real one than the gap without."], "caution": "Some of these results are doubtful; see the notes after them.", "structure": {"cell": {"a": 7.924, "c": 5.12}, "sites": [["Hg", "1a", 0, 0, 0], ["H", "12j", 0.0808, 0.3578, 0.2647], ["Cl", "2d", "1/3", "2/3", 0.8159], ["O", "2d", "1/3", "2/3", 0.0985], ["O", "6i", 0.1371, 0.8629, 0.2749], ["O", "6i", 0.4329, 0.5671, 0.7206]], "relaxed_in": "r²SCAN+rVV10", "starting_structure": "a calculated one from the Materials Project"}, "values": {"filled_shells": {"Hg 5d": {"electrons_per_atom": 10.0, "centre_eV": -3.71, "lower_mark_eV": -5.3, "upper_mark_eV": -0.8}, "H 1s": {"electrons_per_atom": 0.3, "centre_eV": -6.73, "lower_mark_eV": -7.9, "upper_mark_eV": -3.8}, "Cl 3p": {"electrons_per_atom": 1.4, "centre_eV": -7.44, "lower_mark_eV": -8.0, "upper_mark_eV": -5.5}, "O 2p": {"electrons_per_atom": 4.8, "centre_eV": -3.18, "lower_mark_eV": -7.3, "upper_mark_eV": -0.5}}, "shares_within_0.3_eV_of_the_valence_band_top_percent": {"O 2p": 73, "Hg 5d": 24, "H 1s": 1, "the rest": 3}, "shares_within_0.3_eV_of_the_conduction_band_bottom_percent": {"H 1s": 17, "O 2p": 13, "the rest": 69}, "shares_of_the_highest_filled_state_percent": {"O 2p": 75, "Hg 5d": 23, "the rest": 2}, "shares_of_the_lowest_empty_state_percent": {"H 1s": 21, "O 2p": 11, "the rest": 68}}, "ground_state": {"method": "r²SCAN+rVV10", "program": "our DFT code", "energy_above_hull_meV_per_atom": 79, "magnetic_order": "none"}, "notes_on_the_results": {"notes": ["The rest of the states lies in shells that aren't named, such as most elements' outer s, or in no orbital, as between the atoms. At the conduction-band bottom it is so large that the named shells are a poor description. Most metals' empty p shells aren't projected on, so their neighbours' counts and shares take in part of that weight."]}, "run_times": {"this_property": ["Our DFT code, r²SCAN+rVV10 single point with density of states (29 atoms, 80 k-points, 704-point k-mesh for the density of states): 12 s on 16 vCPUs (AMD EPYC)."]}}